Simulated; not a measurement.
{"formula": "CdCr2O4", "space_group": "Fd-3m", "property": "relaxed structure and ground state", "method": {"name": "BLYP", "program": "dft", "in_general": "The crystal is relaxed with density functional theory in a plane-wave PAW code, using BLYP, a GGA functional, with spin. DFT starts from a learned potential's guess (PET-MAD or PET-OMat) where that lies near the starting structure, and from the starting structure too where the guess goes far. A few collinear magnetic orders are tried wherever a moment survives, and the relaxation keeps the starting symmetry unless such an order lowers it. All this is at 0 K, for perfectly ordered crystals, without zero-point energy, spin–orbit coupling, a Hubbard U or long-range dispersion forces."}, "structure": {"origin_choice": 2, "cell": {"a": 8.768}, "sites": [["Cd", "8a", 0.125, 0.125, 0.125], ["Cr", "16d", 0.5, 0.5, 0.5], ["O", "32e", 0.2689, 0.2689, 0.2689]], "relaxed_in": "BLYP", "starting_structure": "a measured one from the Crystallography Open Database", "before_relaxation": {"space_group": "Fd-3m", "origin_choice": 2, "cell": {"a": 8.596}, "sites": [["Cd", "8a", 0.125, 0.125, 0.125], ["Cr", "16d", 0.5, 0.5, 0.5], ["O", "32e", 0.2646, 0.2646, 0.2646]]}}, "values": {"volume_Å3_per_atom": 12.03, "density_g_per_cm3": 5.53, "formation_energy_eV_per_atom": -1.861, "band_gap_eV": 1.36, "least_direct_gap_eV": 1.5, "magnetic_order": "antiferromagnetic", "net_spin_moment_μB_per_formula_unit": 0.0, "largest_atomic_spin_moment_μB": 2.41}, "measured": ["Measured at an unlisted temperature: a = 8.596 Å (Raccah et al., Journal of Applied Physics, 1966; COD 9012052). The relaxed volume is 6.1% larger. In the measured cell, the relaxed fractional coordinates put every atom within 0.07 Å of its measured place. One Cd atom's 4 nearest O in the measured crystal lie at a mean of 2.08 Å, and in the relaxed one the same atoms lie at a mean of 2.19 Å. Either the calculation or the measurement may be at fault, since published coordinates are often much less sure than the cell."], "notes_on_the_results": {"notes": ["Relaxed CdCr₂O₄: space group Fd-3m, 14 atoms in the primitive cell, 12.03 Å³ per atom, 5.53 g/cm³", "Neighbours: Cd has 4 O at 2.19 Å [CdO₄ tetrahedron]. Cr has 6 O at 2.04 Å [CrO₆ octahedron, angles 80 to 100°]. O has 3 Cr at 2.04 Å and 1 Cd at 2.19 Å. The shortest Cr–Cr distance is 3.10 Å, Cd–Cr 3.63 Å and Cd–Cd 3.80 Å.", "Formation energy: −1.861 eV per atom, from hcp Cd (space group P6_3/mmc), antiferromagnetic bcc Cr (space group Im-3m) and O₂ molecules.", "Magnetism: antiferromagnetic, with no net moment. Spins are opposed in 2/3 of the Cr–Cr pairs at 3.10 Å. The spins form (210) layers 1.0 Å apart, two up and two down. The moments within atomic spheres, whose radii are about 0.4 of each atom's shortest bond and so grow with it, are Cr ±2.41 μB.", "This is the lowest state found from six collinear starts. On the structure relaxed from parallel spins, rougher runs with fewer k-points give the states these energies in meV per Cr, by the share of Cr–Cr pairs that are opposed: this order (2/3 at 3.10 Å and 1/3 at 5.38 Å), −12.3; 2/3 at 3.10 Å and 2/3 at 5.38 Å, −8.6; 1/3 at 3.10 Å and 2/3 at 5.38 Å, −7.4; half at 3.10 Å and half at 5.38 Å, −6.7; parallel, 0. With each relaxed and with the full k-points, this state lies 14.3 meV per Cr below parallel spins. The list leaves out the state without moments, which lies at +1535.", "This order strains the crystal by up to 0.4% and shifts atoms by up to 0.01 Å, which is averaged out in the structure above.", "Band gap (BLYP): 1.36 eV, indirect. The least direct gap is 1.50 eV. That is in the zone of the magnetic cell, which is twice as large as the crystal's primitive cell and folds its bands."]}, "run_times": {"this_calculation": ["BLYP single point, 9 runs: from 2 s (14 atoms, 4×4×4 k-mesh, light settings) to 64 s (28 atoms, 108 k-points, spin-polarised) on 4 vCPUs, summing to 2.3 min.", "BLYP relaxation (14 atoms, 4×4×4 k-mesh, spin-polarised, 5 steps): 41 s on 4 vCPUs (Intel Xeon).", "BLYP relaxation (28 atoms, 36 k-points, spin-polarised, 5 steps): 19 s on 16 vCPUs (AMD EPYC).", "BLYP single point with band energies, 2 runs (28 atoms, 108 k-points, spin-polarised): 16 s (bands at 12 k-points) and 33 s (bands at 42 k-points) on 16 vCPUs (AMD EPYC).", "Together these used 30 vCPU-minutes."]}}